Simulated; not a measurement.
{"material": "Ibam V₆Si₅(010) on I4₁md NbP(103)", "family": "joints between two conductors", "design": {"substrate": "NbP", "film": "V6Si5", "fit": 1}, "method": "One abrupt interface between two stoichiometric slabs in vacuum, at 0 K, with the film strained to the substrate. Indices are on the axes of each space group's standard setting. Each crystal was relaxed beforehand in r²SCAN+rVV10 in VASP. The learned potential PET-MAD ranked its faces and endings, and with D3 chose the arrangement, and but for magnetic metals and some other magnets set the film's thinning and inner displacements and each slab's far face, which DFT holds as they are. r²SCAN+rVV10 in our DFT code (PAW, 480 eV, dipole correction) relaxed up to 6 Å on each side of the interface, and the same atoms of each slab alone, for up to three pairs of endings. The values are those of the pair with the highest work of separation less the cost of its two cuts, which is the potential's less what the bare slabs gain in DFT.", "check_against_measurements": {"summary": "The works were compared with published values for 30 pairs. The 6 pairs of solid elements, whose values rest on estimated surface energies, were 0.27 J/m² off (root mean square), but the 24 of a metal on a carbide, nitride or boride, mostly measured as liquid drops and then raised by 28% (the median by which the solid metals' calculated surface energies exceed their liquids' measured surface tensions), were 1.3 J/m² too high on average, and their differences hardly beat predicting none (1.15 against 1.26 J/m²). The work functions of 41 faces, nearly all of elements, were 0.31 eV off, and 0.11 eV too low on average. Works between other compounds, and the distance, are unchecked. About a fifth of the library was added after this comparison: most of its magnets, ordered alloys and semimetals, every crystal of over 24 atoms, and those with Pr, Nd or a noble gas.", "properties": {"work of separation": {"bar": "missed, with an error in a change of 1.18 J/m², against a bar of 0.45 and 1.44 for predicting no change", "least_change_taken_as_resolved": "1.45 J/m²"}, "contact potential": {"bar": "missed, with an error in a change of 0.41 eV, against a bar of 0.30 and 0.82 for predicting no change", "least_change_taken_as_resolved": "0.45 eV"}}}, "warnings": ["Nothing tests how far the two crystals would react in time, or whether this interface could be grown. Other faces, endings or oxygen contents can give very different values."], "substrate": {"formula": "NbP", "space_group": "I4_1md", "lattice_lengths_A": [3.334, 3.334, 11.399], "face": "(103)", "cells_in_the_ending": 1, "outer_planes_before_relaxing": "P, NbP at 0.6 Å, Nb at 1.3 Å, P at 2.5 Å", "on_the_relaxed_bare_face": "each element's outermost atom lies at a depth of 0.0 Å for P and 0.7 Å for Nb", "bare_work_function_eV": 5.0}, "film": {"formula": "V6Si5", "space_group": "Ibam", "lattice_lengths_A": [7.438, 15.801, 4.793], "face": "(010)", "cells_in_the_ending": 1, "outer_planes_before_relaxing": "V₂Si₂, V₂ at 1.3 Å, V₂ at 2.0 Å, Si₂ at 2.4 Å", "on_the_relaxed_bare_face": "each element's outermost atom lies at a depth of 0.0 Å for Si and 0.3 Å for V", "note": "The lattice lengths are the unstrained crystal's, and the bare levels the strained film's.", "bare_work_function_eV": 4.42}, "fit": "2 cells of V₆Si₅(010) on 3 of NbP(103), with [10-1] along [3-3-1], in 75.8 Å² and 148 atoms; the film is strained by +4.3% and +1.9% in the plane and −1.5% along its normal", "values": {"work_of_separation_J_per_m2": 3.17, "shortest_distance_across_A": 2.23, "contact_potential_eV": -0.58}, "standard_errors": {}, "definitions": {"work_of_separation_J_per_m2": "The energy to part the interface into two relaxed slabs, with the film still strained.", "shortest_distance_across_A": "The shortest distance between an atom of the substrate and one of the film.", "contact_potential_eV": "The film's work function less the substrate's, on the bare faces that join."}, "search": ["the learned potential PET-MAD, with D3's dispersion, relaxed 30 placings of 3 pairs of endings, and has a work of separation of 3.69 J/m² for this one", "NbP ends, before relaxing and in one cell of its face, in P, NbP at 0.6 Å, Nb at 1.3 Å, P at 2.5 Å", "V₆Si₅ ends, before relaxing and in one cell of its face, in V₂Si₂, V₂ at 1.3 Å, V₂ at 2.0 Å, Si₂ at 2.4 Å"], "other_endings": ["in the same DFT with V₆Si₅ ending in Si, V₂Si₂ at 1.0 Å, V₂ at 2.3 Å, V₂ at 3.0 Å (the cut goes through a plane of Si₂, and leaves it partly filled, with Si), which ranks 0.22 J/m² behind: contact potential −0.22 eV and work of separation 3.04 J/m², with a bare work function of 4.78 eV for V₆Si₅ and Si–P nearest across (its joined cell's furthest atom, of Si, moved 0.68 Å)", "in the same DFT with V₆Si₅ ending in Si₂, V₂Si₂ at 1.0 Å, V₂ at 2.3 Å, V₂ at 3.0 Å, which ranks 0.35 J/m² behind: contact potential −0.09 eV and work of separation 2.82 J/m², with a bare work function of 4.92 eV for V₆Si₅ and V–P nearest across (its joined cell's furthest atom, of Si, moved 0.49 Å)"], "bonding": "shortest distance across 2.23 Å (Si–P, the film's atom first); contacts within 1.17 times their covalent radii and 0.7 Å of both atoms' shortest: Si–P 4.0 per nm² at 2.23–2.29 Å, V–P 17.1 per nm² at 2.27–2.78 Å, Si–Nb 6.6 per nm² at 2.47–2.87 Å, V–Nb 6.6 per nm² at 2.51–3.15 Å", "structure": {"cell_A": [[-5.001, -7.583, 0.0], [5.001, -7.583, 0.0], [0.0, 0.0, 40.32]], "symbols": "Nb Nb P P Nb Nb P P Nb Nb P P Nb Nb P P Nb Nb P P Nb Nb P P Nb Nb P P Nb Nb P P Nb Nb P P Nb Nb P P Nb Nb P P Nb Nb P P Nb Nb P P Nb Nb P P Nb Nb P P Si Si Si Si V V V V V V Si Si Si Si V V V V V V Si Si Si Si Si Si V V V V V V Si Si Si Si V V V V V V Si Si Si Si Si Si V V V V V V Si Si Si Si V V V V V V Si Si Si Si Si Si V V V V V V Si Si Si Si V V V V V V Si Si", "substrate_atoms": 60, "positions_from_the_learned_potential_A": [[0.0, -5.37, 7.04], [0.0, -2.04, 7.45], [-1.67, -7.25, 6.96], [-1.67, -3.77, 7.82], [0.0, -7.45, 9.05], [0.0, -4.24, 9.75], [-0.0, -1.67, 9.81], [-1.67, -6.06, 10.39], [3.33, -9.67, 11.65], [-0.0, -6.43, 12.28], [0.0, -3.89, 12.28], [-0.0, -0.65, 12.92], [-1.66, -4.31, 14.12], [3.33, -8.62, 14.81], [-0.0, -6.12, 14.85], [-0.0, -2.82, 15.26], [-1.7, -6.53, 16.72], [-1.6, -3.39, 17.08], [3.46, -8.37, 17.33], [-0.01, -5.06, 18.0], [3.34, -5.37, 7.04], [-1.67, -9.62, 7.45], [1.67, -7.25, 6.96], [1.67, -3.77, 7.82], [3.34, -7.45, 9.05], [-1.67, -11.82, 9.75], [-1.67, -9.26, 9.81], [1.67, -6.06, 10.39], [-3.33, -9.67, 11.65], [3.33, -6.43, 12.28], [-1.67, -11.48, 12.28], [-1.67, -8.23, 12.91], [1.66, -4.31, 14.12], [-3.33, -8.62, 14.81], [3.3, -6.09, 14.79], [-1.67, -10.46, 15.36], [1.7, -6.53, 16.73], [1.59, -3.39, 17.08], [-3.45, -8.38, 17.34], [-1.61, -12.61, 18.26], [-3.33, -5.37, 7.04], [1.67, -9.62, 7.45], [0.0, -14.83, 6.96], [0.0, -11.35, 7.82], [-3.33, -7.45, 9.05], [1.67, -11.82, 9.75], [1.67, -9.26, 9.81], [-0.0, -13.64, 10.39], [-0.0, -9.67, 11.65], [-3.33, -6.43, 12.28], [1.67, -11.48, 12.28], [1.67, -8.23, 12.91], [-0.0, -11.89, 14.13], [-0.0, -8.65, 14.8], [-3.3, -6.09, 14.79], [1.67, -10.46, 15.36], [0.0, -14.01, 16.58], [-0.0, -10.91, 17.2], [-0.0, -8.32, 17.24], [1.61, -12.62, 18.26], [1.24, -12.59, 33.36], [-1.26, -5.01, 33.36], [-0.01, -8.01, 32.89], [2.48, -9.59, 32.89], [-0.01, -10.59, 32.75], [2.49, -7.0, 32.75], [-2.5, -4.04, 31.37], [-0.0, -5.97, 31.37], [1.24, -8.79, 30.83], [3.74, -8.79, 30.83], [2.49, -6.57, 30.4], [-0.01, -11.02, 30.4], [-0.01, -7.29, 29.25], [2.5, -10.3, 29.26], [1.24, -5.0, 28.91], [-1.26, -12.58, 28.91], [-0.01, -9.64, 28.15], [2.5, -7.96, 28.15], [2.49, -10.71, 26.94], [-0.01, -14.46, 26.93], [2.49, -5.69, 26.95], [-0.01, -11.91, 26.95], [3.74, -8.8, 25.94], [1.24, -8.8, 25.94], [-2.51, -4.32, 24.93], [-0.0, -13.27, 24.93], [2.49, -6.88, 24.95], [-0.01, -10.71, 24.95], [-0.0, -7.95, 23.76], [2.49, -9.65, 23.76], [-1.26, -5.01, 22.99], [1.23, -12.59, 22.97], [-0.01, -10.35, 22.59], [2.54, -7.27, 22.62], [2.55, -11.0, 21.56], [-0.01, -14.16, 21.48], [3.76, -8.8, 21.01], [1.26, -8.78, 21.13], [2.55, -5.77, 20.53], [-0.02, -11.81, 20.35], [0.01, -14.72, 19.08], [2.32, -10.46, 19.28], [-0.0, -9.5, 19.24], [2.32, -7.81, 19.18], [1.24, -5.0, 33.36], [-1.26, -12.59, 33.36], [-0.01, -0.42, 32.89], [-2.52, -9.59, 32.89], [-0.01, -3.01, 32.75], [-2.51, -7.0, 32.75], [2.5, -4.04, 31.37], [-0.0, -13.55, 31.37], [-3.76, -8.79, 30.83], [-1.26, -8.79, 30.83], [-2.51, -6.57, 30.4], [-0.01, -3.44, 30.4], [-0.01, -14.87, 29.25], [-2.51, -10.3, 29.26], [1.24, -12.59, 28.91], [-1.26, -5.0, 28.91], [-0.01, -2.05, 28.15], [-2.51, -7.96, 28.15], [-2.51, -10.71, 26.94], [-0.01, -6.88, 26.93], [-2.51, -5.69, 26.95], [-0.01, -4.32, 26.95], [-1.26, -8.8, 25.94], [-3.76, -8.8, 25.94], [2.49, -4.32, 24.93], [-0.0, -5.68, 24.93], [-2.51, -6.88, 24.95], [-0.01, -3.13, 24.95], [-0.01, -0.38, 23.75], [-2.5, -9.64, 23.76], [-1.25, -12.59, 22.97], [1.25, -5.01, 22.99], [-0.01, -2.75, 22.58], [-2.56, -7.27, 22.62], [-2.57, -11.0, 21.56], [-0.01, -6.55, 21.52], [-1.28, -8.78, 21.13], [-3.77, -8.8, 21.01], [-2.58, -5.77, 20.54], [0.0, -4.22, 20.41], [-0.0, -6.97, 19.2], [-2.34, -10.44, 19.28], [-0.01, -2.17, 18.96], [-2.33, -7.8, 19.19]], "relaxed_positions_A": [[0.0, -5.37, 7.04], [0.0, -2.04, 7.45], [-1.67, -7.25, 6.96], [-1.67, -3.77, 7.82], [0.0, -7.45, 9.05], [0.0, -4.24, 9.75], [-0.0, -1.67, 9.81], [-1.67, -6.06, 10.39], [3.33, -9.67, 11.65], [0.0, -6.43, 12.28], [0.0, -3.89, 12.28], [-0.0, -0.65, 12.93], [-1.66, -4.31, 14.13], [3.33, -8.61, 14.82], [-0.0, -6.12, 14.86], [-0.0, -2.83, 15.3], [-1.69, -6.49, 16.75], [-1.61, -3.34, 17.15], [3.46, -8.32, 17.33], [-0.0, -5.02, 18.05], [3.34, -5.37, 7.04], [-1.67, -9.62, 7.45], [1.67, -7.25, 6.96], [1.67, -3.77, 7.82], [3.34, -7.45, 9.05], [-1.67, -11.82, 9.75], [-1.67, -9.26, 9.81], [1.67, -6.06, 10.39], [-3.33, -9.67, 11.65], [3.33, -6.43, 12.28], [-1.67, -11.48, 12.28], [-1.66, -8.23, 12.93], [1.65, -4.31, 14.13], [-3.33, -8.61, 14.82], [3.3, -6.08, 14.81], [-1.67, -10.46, 15.38], [1.69, -6.49, 16.76], [1.6, -3.35, 17.15], [-3.46, -8.33, 17.33], [-1.59, -12.6, 18.29], [-3.33, -5.37, 7.04], [1.67, -9.62, 7.45], [0.0, -14.83, 6.96], [0.0, -11.35, 7.82], [-3.33, -7.45, 9.05], [1.67, -11.82, 9.75], [1.67, -9.26, 9.81], [-0.0, -13.64, 10.39], [0.0, -9.67, 11.65], [-3.33, -6.43, 12.28], [1.67, -11.48, 12.28], [1.66, -8.23, 12.93], [-0.0, -11.88, 14.13], [-0.0, -8.64, 14.83], [-3.3, -6.08, 14.81], [1.67, -10.46, 15.38], [0.0, -13.96, 16.61], [-0.0, -10.91, 17.26], [-0.0, -8.29, 17.28], [1.59, -12.6, 18.3], [1.24, -12.59, 33.43], [-1.26, -5.01, 33.43], [-0.01, -8.0, 32.95], [2.49, -9.59, 32.95], [-0.01, -10.59, 32.82], [2.49, -7.0, 32.82], [-2.5, -4.04, 31.43], [0.0, -5.97, 31.43], [1.25, -8.79, 30.9], [3.75, -8.79, 30.9], [2.5, -6.57, 30.46], [-0.01, -11.02, 30.46], [-0.0, -7.29, 29.32], [2.5, -10.3, 29.32], [1.25, -5.0, 28.98], [-1.26, -12.58, 28.98], [-0.0, -9.64, 28.22], [2.5, -7.95, 28.22], [2.5, -10.71, 27.0], [-0.0, -14.46, 27.0], [2.5, -5.68, 27.02], [-0.01, -11.9, 27.01], [3.75, -8.79, 26.0], [1.25, -8.8, 26.01], [-2.51, -4.32, 25.0], [-0.0, -13.27, 24.99], [2.5, -6.87, 25.01], [-0.0, -10.71, 25.01], [-0.0, -7.95, 23.81], [2.49, -9.64, 23.8], [-1.25, -5.0, 23.05], [1.24, -12.58, 23.02], [-0.0, -10.33, 22.64], [2.53, -7.26, 22.68], [2.58, -11.0, 21.61], [-0.01, -14.14, 21.51], [3.75, -8.78, 21.09], [1.28, -8.77, 21.17], [2.55, -5.78, 20.57], [-0.01, -11.79, 20.3], [-0.0, -14.72, 19.1], [2.3, -10.48, 19.36], [-0.0, -9.45, 19.25], [2.36, -7.83, 19.21], [1.24, -5.0, 33.43], [-1.26, -12.59, 33.43], [-0.01, -0.42, 32.95], [-2.51, -9.59, 32.95], [-0.01, -3.01, 32.82], [-2.51, -7.0, 32.82], [2.5, -4.04, 31.43], [0.0, -13.55, 31.43], [-3.75, -8.79, 30.9], [-1.26, -8.79, 30.9], [-2.5, -6.57, 30.46], [-0.01, -3.43, 30.46], [-0.0, -14.87, 29.32], [-2.5, -10.3, 29.32], [1.25, -12.58, 28.98], [-1.26, -5.0, 28.98], [-0.0, -2.05, 28.22], [-2.5, -7.95, 28.22], [-2.5, -10.71, 27.0], [-0.0, -6.88, 27.0], [-2.5, -5.68, 27.02], [-0.01, -4.32, 27.01], [-1.25, -8.79, 26.0], [-3.75, -8.8, 26.01], [2.49, -4.32, 25.0], [-0.0, -5.68, 24.99], [-2.5, -6.87, 25.01], [-0.0, -3.13, 25.01], [-0.0, -0.35, 23.79], [-2.5, -9.65, 23.8], [-1.25, -12.58, 23.02], [1.24, -5.0, 23.05], [-0.0, -2.73, 22.65], [-2.53, -7.26, 22.68], [-2.59, -11.0, 21.61], [-0.01, -6.53, 21.57], [-1.28, -8.78, 21.17], [-3.76, -8.78, 21.09], [-2.56, -5.78, 20.58], [-0.0, -4.15, 20.44], [-0.0, -6.94, 19.27], [-2.3, -10.47, 19.35], [-0.0, -2.09, 18.98], [-2.36, -7.82, 19.21]], "largest_force_eV_per_A": 0.052}, "run_times": ["structure search with the learned potential PET-MAD and D3 (148 atoms): 281 s on 16 vCPUs (Intel Xeon).", "r²SCAN+rVV10 relaxation of a slab in our DFT code, 7 runs (60 to 148 atoms): 34 to 272 s each on 16 vCPUs (AMD EPYC, Intel Xeon).", "r²SCAN+rVV10 single point of a slab in our DFT code, 7 runs (60 to 148 atoms): 40 to 328 s each on 16 vCPUs (AMD EPYC, Intel Xeon)."]}